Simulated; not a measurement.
{"formula": "Rb2KH3", "space_group": "Immm", "property": "spin–orbit splittings at the band edges", "method": {"name": "r²SCAN with spin–orbit coupling", "program": "dft", "known_error": "In our tests on 11 semiconductors with no atom heavier than tellurium, r²SCAN's split-off energies were typically 5% under the measured ones (in Carrier and Wei, arXiv:cond-mat/0403409), while its gaps are usually too narrow, and its spin splittings have had only one test against measurement (Sakano et al., arXiv:1205.3005)."}, "notes": ["The bands, and so the gap, were made self-consistent with spin–orbit coupling, with no atom moved.", "The crystal has an inversion, which with time reversal keeps every level twofold, so no band's spins are split.", "Coordinates of k are in the reciprocal axes of the conventional cell.", "The remaining notes are on the crystal's structure and ground state.", "The gap in r²SCAN+rVV10 is typically 20 to 30% too narrow, by our tests."], "values": {"r²SCAN_gap_without_the_coupling_eV": 3.45, "r²SCAN_gap_with_the_coupling_eV": 3.45, "valence_top_at": "zone-boundary point k = (0, 0.5, 0.5)", "conduction_bottom_at": "zone-boundary point k = (0.5, 0.5, 0)", "valence_spin_splitting_meV": 0, "valence_spin_splitting_coefficient_α_eV_Å": 0, "conduction_spin_splitting_meV": 0, "conduction_spin_splitting_coefficient_α_eV_Å": 0}, "structure": {"cell": {"a": 4.117, "b": 5.854, "c": 12.408}, "sites": [["Rb", "4i", 0, 0, 0.3333], ["K", "2a", 0, 0, 0], ["H", "2d", 0.5, 0, 0.5], ["H", "4j", 0.5, 0, 0.1579]], "relaxed_in": "r²SCAN+rVV10", "starting_structure": "a calculated one from the Alexandria database"}, "ground_state": {"method": "r²SCAN+rVV10", "program": "dft", "energy_above_hull_meV_per_atom": 4, "magnetic_order": "none"}, "notes_on_the_results": {"notes": ["Without the coupling, neither edge is a threefold level that lies clear of the other bands, so no split-off energy is given."]}, "run_times": {"this_property": ["r²SCAN single point, 2 runs (6 atoms): 4 s (64 k-points) and 6 s (243 k-points) on 4 vCPUs (Intel Xeon).", "r²SCAN single point with band energies, 3 runs (6 atoms, 64 k-points): from 5 s (bands at 13 k-points) to 8 s (bands at 93 k-points) on 4 vCPUs (Intel Xeon), summing to 20 s.", "r²SCAN+SOC single point with band energies (6 atoms, 64 k-points, with a search for the band edges over many further k-points): 4 s on 16 vCPUs (AMD EPYC).", "Together these used 3.1 vCPU-minutes."]}}